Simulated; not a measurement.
{"fragment": "Ti(CH3)Cl3", "formula": "TiCH3Cl3", "covered_by": "CH3*, 12 in the cell, or 8.8 a nm²", "face": "C54-TiSi₂(111)", "about": "Part of a network of reactions for the thermal atomic layer deposition of TiSi2 on itself. The slab was cut from the crystal at rev-vdW-DF2's lattice (a = 4.805, b = 8.267, c = 8.541 Å), and is 6.9 Å thick, with its lowest 42% of atoms held and Si outermost. In rev-vdW-DF2 it had the lowest surface energy of 26 endings of 9 low-index faces that aren't polar, each in its smallest cell, at chemical potentials midway between those of the film's equilibria with its two neighbouring solids. In rev-vdW-DF2's tests of this slab with Cl, CO and an adatom, a finer k-mesh than the energies' moved an energy of adsorption by up to 0.01 eV (1.1%), a wider cell (where the site was the same) by 0.006 eV (0.5%), and more held layers by 0.04 eV (3.5%), where the percentages are of those energies' mean size. The film is taken to be this form of the crystal, though it may grow in another, or be amorphous.", "method": "Plane-wave PAW DFT in our DFT code. rev-vdW-DF2 made the structures and vibrations, from starts that learned potentials proposed, and r²SCAN+rVV10, optB88-vdW and RPBE are single points on those structures. optB88-vdW is close kin to rev-vdW-DF2, so their agreement shows little. RPBE has no dispersion, so it binds large fragments too weakly, to the slab and to each other. A star marks what is adsorbed. Energies are electronic, with no zero-point energy unless they say so. PET-MAD ran with D3 dispersion. The slab is Ti24Si48, with its lowest 30 atoms held, in a cell of 1.36 nm² by 27.5 Å, with a dipole correction. Its k-mesh is 2×2 shifted for structures and 3×3 for energies, which are extrapolated from a Gaussian smearing of 0.2 eV. Each energy had a search for lower electronic states. rev-vdW-DF2's also tested for a magnet, and the other methods have spin only where it found one. In a bond or a structure the slab's atoms are marked (s) and the layer's (l), and z is from the slab's highest atom under the layer alone. Atoms count as bonded within 1.22 times the sum of their covalent radii plus 0.1 Å, and hollows of different stacking aren't told apart. Wavenumbers are with the slab held still, so by the reduced mass the stretch of a bond to one of its atoms is too low, by up to about half where that atom is much the lighter. The layer is held still too, so the stretch of a heavy atom's bond to one of its light atoms can be several times too low. The layer's copies are spectators, and whatever the equation names is added to them. Every structure has that same count, which stay whole on the slab but are arranged anew, and its energy is taken against the layer alone, as its own search arranged it, which needn't be the lowest way. What is added can squeeze the spectators into the rest of a small cell, which can cost more than on a wide face at this coverage. Only a metal atom that is added, bare or in a complex, may bond to spectators, and not if one of its ligands is their like. Any other bond to one counts as another species, and so as another step. Whether such a layer would form, or last at a process's temperature, isn't tested here.", "the_layer_alone_in_rev-vdW-DF2": {"copies_by_their_bonds": {"C to 1 Si": 8, "C to 1 Si and 1 Ti; H to 1 Ti": 4}, "it_rebuilds_the_face": "It moves atoms of the slab by up to about 1.4 Å."}, "known_errors": ["Against 9 binding energies of H, O and small molecules on Ru, Rh and Ir, derived from measurements, the mean absolute error was 0.33 eV (29% of the mean size) in rev-vdW-DF2, 0.49 (43%) in r²SCAN+rVV10, 0.33 (29%) in optB88-vdW and 0.29 (25%) in RPBE. In rev-vdW-DF2, all of them were too strong. RPBE's error is mostly that of NH₃ and two alkanes, which it binds too weakly or not at all. In rev-vdW-DF2, 7 differences between them of over 0.2 eV (0.61 on average) were 25% off, and 100% had the right sign. So rev-vdW-DF2 missed our pass mark (0.2 eV and 25%, with differences under 50% off and 85% right in sign). Trends between faces are barely tested. No measured case had a halogen, a precursor or a large ligand, or was on Mo or a compound.", "In all 26 whole reactions that were checked against tabulated enthalpies (of metal halides, carbonyls and RuO₄), all four methods put the way from the gaseous precursor to the film too far uphill, by a mean 1.6 to 1.9 eV a molecule (47% to 57% of the mean size). Their spread doesn't show this error, and how it's shared among the steps is unknown.", "That check is of clean faces. Among spectators only two values were checked, water's binding among O on Ru and CO's barrier to burning among O on Rh (with 0.44 of a layer, against the measured 0.5), and the mean absolute error was 0.18 eV (20% of the mean size) in rev-vdW-DF2, 0.33 (37%) in r²SCAN+rVV10, 0.18 (21%) in optB88-vdW and 0.27 (30%) in RPBE. These are too few for a pass.", "A lower arrangement may exist. A fragment that is no step's reactant has seldom had such a start.", "Of 161 random states and tops on covered faces, a search twice as long from another seed found one lower by over 0.1 eV for 29 (18%), by 1.12 eV at most, and only a higher one for 25. It found one for 1 of the 2 that had none.", "In 14 random cases with no spin in the narrower cells, VASP's r²SCAN+rVV10 gave the saddles' heights over their two ends within 0.008 eV of this program's on average (1.0% of their mean size), and 0.04 eV at worst."], "search": "The learned potential PET-MAD relaxed 112 starts, and then 96 changes to the lowest. The starts brought the free molecule down onto the layer or into a hole in it, or took its poses from the clean face, so a lower form may lie behind a barrier. Some were set aside, as one of the slab's atoms left its site (27 starts); two spectators came within bonding distance (26 starts); a spectator broke up (3 starts); it bonded to a spectator (2 starts); it broke up (1 start). Another learned potential relaxed the lowest again. DFT relaxed 5 of the proposed structures.", "reaction": "Ti(CH3)Cl3(g) → Ti(CH3)Cl3*", "its_energy_eV": {"covered": {"rev-vdW-DF2": -0.43, "r²SCAN+rVV10": -0.45, "optB88-vdW": -0.58, "RPBE": 0.14, "range": "0.72 eV, 180% of their mean size (0.15 eV without RPBE)", "signs": "differ, but only by RPBE's"}, "clean": {"rev-vdW-DF2": -1.11, "r²SCAN+rVV10": -1.08, "optB88-vdW": -1.14, "RPBE": 0.09}}, "rise_from_the_clean_face_eV": {"rev-vdW-DF2": 0.68, "r²SCAN+rVV10": 0.63, "optB88-vdW": 0.56, "RPBE": 0.05, "range": "0.63 eV, 131% of their mean size (0.12 eV without RPBE)", "signs": "agree"}, "in_rev-vdW-DF2": {"bonded": "it lies clear of the slab", "bonded_on_the_clean_face": "Ti to 3 Si and 1 Ti; C to 1 Si; Cl to 1 Si", "bonds_to_the_slab_Å": "none, and the nearest contact is 4.53 Å", "own_bonds_Å": {"Ti1–C2": 2.05, "C2–H3": 1.1, "C2–H4": 1.1, "C2–H5": 1.1, "Ti1–Cl6": 2.2, "Ti1–Cl7": 2.22, "Ti1–Cl8": 2.21}, "bader_charge_e": -0.17, "bader_charges_e": {"Ti1": 1.85, "C2": -0.43, "H3": 0.02, "H4": 0.02, "H5": 0.02, "Cl6": -0.54, "Cl7": -0.57, "Cl8": -0.56}, "work_function_eV": {"the_layer_alone": 3.79, "with_it": 4.35}, "moment_of_the_cell_μB": 0.17, "wavenumbers_cm-1": "16 23 32 37 43 45 103 105 121 141 148 152 345 421 430 510 518 534 1093 1351 1356 2920 3015 3016", "to_the_nearest_spectators_Å": ["Cl8–H(l) 2.93", "Cl7–H(l) 2.95", "Cl7–H(l) 3.00"], "structure_Å": "Ti1 0.00 0.00 4.80; C2 2.05 0.14 4.79; H3 2.47 -0.68 5.40; H4 2.39 0.06 3.75; H5 2.34 1.11 5.21; Cl6 -0.60 0.24 6.90; Cl7 -0.47 -2.01 3.98; Cl8 -0.68 1.65 3.50; H(l) 1.43 1.99 1.50; H(l) -0.66 -1.39 1.11; H(l) 1.57 -1.90 1.78"}, "notes": ["Ti(CH3)Cl3* is bound differently on the clean face (Ti to 3 Si and 1 Ti; C to 1 Si; Cl to 1 Si), so the two faces' values are of unlike states."], "doubts": ["Some of these results are doubtful; see the notes after them."], "notes_on_the_results": {"doubts": ["Ti(CH3)Cl3*, with the layer, moves an atom of the slab by about 1.43 Å, so it doesn't simply lie on the face as that was cut.", "In rev-vdW-DF2 1 of 5 starts of Ti(CH3)Cl3* didn't stay as they were. The lowest of those became TiCl3* + CH3*, 0.25 eV above the given state, which may be short-lived.", "On PET-MAD 12 of 112 starts of Ti(CH3)Cl3* broke up, so it may split where it reaches the slab, as most of those starts put it in a ready hole in the layer. Its state is only the lowest that stayed whole.", "In rev-vdW-DF2 1 of 5 starts of Ti(CH3)Cl3* on the clean face didn't stay as they were. The lowest of those became TiCl3* + CH3*, 0.35 eV below the given state, which may be short-lived."]}, "run_times": ["a search for a fragment's layers with the learned potential PET-MAD (168 atoms): 6,295 s on 16 vCPUs (AMD EPYC).", "anneals by molecular dynamics, and relaxations with a learned potential, and not DFT (120 atoms): 109 s on one shared H100.", "relaxations with a learned potential, and not DFT, 2 runs (120 to 128 atoms): 1 to 2 s each on one shared H100.", "rev-vdW-DF2 relaxation of a slab in our DFT code, 9 runs (120 to 128 atoms): 94 to 1,639 s each on 16 vCPUs (AMD EPYC, Intel Xeon).", "rev-vdW-DF2 single point on a slab in our DFT code, with a search for lower electronic states, 4 runs (120 to 128 atoms): 34 to 762 s each on 16 vCPUs (AMD EPYC, Intel Xeon).", "a search for a fragment's poses with the learned potential PET-MAD (80 atoms): 758 s on 16 vCPUs (AMD EPYC).", "a search for a fragment's poses among spectators with the learned potential PET-MAD (128 atoms): 2,053 s on 16 vCPUs (Intel Xeon).", "r²SCAN+rVV10 single point on a slab in our DFT code, with a search for lower electronic states, 2 runs (120 to 128 atoms): 161 to 189 s each on 16 vCPUs (AMD EPYC).", "optB88-vdW single point on a slab in our DFT code, with a search for lower electronic states, 2 runs (120 to 128 atoms): 55 to 195 s each on 16 vCPUs (AMD EPYC, Intel Xeon).", "RPBE single point on a slab in our DFT code, with a search for lower electronic states, 2 runs (120 to 128 atoms): 47 to 104 s each on 16 vCPUs (AMD EPYC, Intel Xeon).", "rev-vdW-DF2 single point on a slab in our DFT code, with a search for lower electronic states (128 atoms): 240 s on 32 vCPUs (AMD EPYC).", "rev-vdW-DF2 force constants of an adsorbate by finite differences in our DFT code, 2 runs (128 atoms): 530 to 2,234 s each on 16 vCPUs (AMD EPYC, Intel Xeon).", "r²SCAN+rVV10 single point on a slab in our DFT code, with a search for lower electronic states (128 atoms): 250 s on 32 vCPUs (AMD EPYC).", "optB88-vdW single point on a slab in our DFT code, with a search for lower electronic states (128 atoms): 429 s on 32 vCPUs (Intel Xeon).", "RPBE single point on a slab in our DFT code, with a search for lower electronic states (128 atoms): 158 s on 32 vCPUs (Intel Xeon).", "rev-vdW-DF2 relaxation with a molecule's height held in our DFT code, with the learned potential PET-MAD choosing the steps, 2 runs (128 atoms): 173 to 480 s each on 16 vCPUs (AMD EPYC, Intel Xeon)."]}